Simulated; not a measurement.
{"formula": "AgInMo2O8", "space_group": "C2", "property": "orbital make-up of the electronic states", "method": {"name": "r²SCAN, with Löwdin's projections of the states", "program": "our DFT code", "known_error": "In our tests on 61 crystals, our DFT code and VASP agreed within 0.05 eV on a centre and 1 point on a share nine times in ten, but another choice of orbitals often changes a share by 10 to 60% of itself, and typically moves a centre by 0.1 eV, or by 0.3 for an early metal's d and 0.7 for a metal's p."}, "notes": ["Our DFT code projects the states on free atoms' orbitals, made orthogonal by Löwdin's method, and our own script averages over energy, so counts and shares are approximate.", "A shell's centre is the mean energy of the middle 80% of its filled states, over all its element's atoms, and its marks are the means around their 10% and 90% points. Its count includes its share of the bonds, so a formally empty shell has one too.", "What a shell has below the lowest energy that is counted, as in the 2s bands of N, O and F, is left out, so its count can be short.", "Energies are from the Fermi level, and states are counted down to −12 eV, or −17 for In 5s. A shell may have gaps between its marks, so its centre is a mean and needn't be a level. Weight in a distant band can pull a mark far out, and the centre too.", "Densities of states are of both spins, and are converged to about 5%, except beside narrow peaks and in dips. Those at the Fermi level are averaged over about 0.1 eV, so beside a steep edge they take in its tail.", "The rest of the states lies in shells that aren't named, such as most elements' outer s, or in no orbital, as between the atoms. Most metals' empty p shells aren't projected on, so their neighbours' counts and shares take in part of that weight.", "These states are calculated without spin–orbit coupling, which would split In 5p.", "The remaining notes are on the crystal's structure and ground state.", "Without a U, r²SCAN can turn an insulating oxide or halide with moments into a metal.", "r²SCAN can give a metal moments that are too large, or that the real one lacks, and can choose the wrong order."], "caution": "The crystal's structure or ground state is in some doubt; see the notes after the results.", "structure": {"cell": {"a": 7.019, "b": 37.766, "c": 4.967, "beta": 134.32}, "sites": [["Ag", "2a", 0, 0, 0], ["Ag", "2a", 0, 0.1673, 0], ["Ag", "2b", 0, 0.2276, 0.5], ["In", "2a", 0, 0.8213, 0], ["In", "2b", 0, 0.0697, 0.5], ["In", "2b", 0, 0.4247, 0.5], ["Mo", "2a", 0, 0.3458, 0], ["Mo", "2a", 0, 0.4958, 0], ["Mo", "2a", 0, 0.6459, 0], ["Mo", "2b", 0, 0.5882, 0.5], ["Mo", "2b", 0, 0.7534, 0.5], ["Mo", "2b", 0, 0.9028, 0.5], ["O", "4c", 0.1415, 0.4689, 0.3988], ["O", "4c", 0.1509, 0.9307, 0.8898], ["O", "4c", 0.152, 0.3189, 0.39], ["O", "4c", 0.1538, 0.7805, 0.907], ["O", "4c", 0.1911, 0.3908, 0.4027], ["O", "4c", 0.1912, 0.8588, 0.9029], ["O", "4c", 0.1925, 0.629, 0.4891], ["O", "4c", 0.2238, 0.5992, 0.0193], ["O", "4c", 0.2306, 0.6749, 0.0855], ["O", "4c", 0.2323, 0.5579, 0.572], ["O", "4c", 0.238, 0.021, 0.8774], ["O", "4c", 0.2443, 0.7266, 0.5995]], "relaxed_in": "r²SCAN", "starting_structure": "a calculated one from the Materials Project"}, "values": {"filled_shells": {"Ag 4d": {"electrons_per_atom": 9.8, "centre_eV": -2.24, "lower_mark_eV": -4.4, "upper_mark_eV": -0.9}, "In 5s": {"electrons_per_atom": 0.5, "centre_eV": -7.57, "lower_mark_eV": -8.8, "upper_mark_eV": -4.5}, "In 5p": {"electrons_per_atom": 0.7, "centre_eV": -6.17, "lower_mark_eV": -7.9, "upper_mark_eV": -3.7}, "Mo 4d": {"electrons_per_atom": 3.4, "centre_eV": -6.12, "lower_mark_eV": -7.8, "upper_mark_eV": -3.8}, "O 2p": {"electrons_per_atom": 4.8, "centre_eV": -4.56, "lower_mark_eV": -7.1, "upper_mark_eV": -2.4}}, "states_at_the_fermi_level_per_eV_per_atom": 0.12, "mean_states_per_eV_per_atom_in_ranges_from_the_fermi_level": {"−1.5 to 0 eV": 0.2, "−0.3 to 0 eV": 0.14, "0 to 0.3 eV": 0.11, "0 to 1.5 eV": 0.27}, "shares_at_the_fermi_level_percent": {"Mo 4d": 30, "Ag 4d": 30, "O 2p": 28, "In 5s": 6, "In 5p": 1, "the rest": 6}, "states_at_the_fermi_level_per_eV_per_atom_of_its_element": {"Ag 4d": 0.42, "In 5s": 0.082, "In 5p": 0.015, "Mo 4d": 0.21, "O 2p": 0.049}}, "ground_state": {"method": "r²SCAN", "program": "our DFT code", "energy_above_hull_meV_per_atom": 20, "magnetic_order": "ferromagnetic", "kind_of_order_is_decided_in_this_method": false}, "notes_on_the_results": {"notes": ["Within 1.5 eV of the Fermi level the density of states, per eV and atom and averaged over about 0.1 eV, is highest (0.62) at the lower end of that range. Within 1.5 eV of the Fermi level it is lowest (0.051) at −1.00 eV.", "The remaining notes are on the crystal's structure and ground state.", "The crystal's relaxation moved far from the starting structure."]}, "run_times": {"this_property": ["Our DFT code, r²SCAN single point with density of states (36 atoms, 7×7×7 k-mesh, 13×13×13 k-mesh for the density of states, spin-polarised): 47 min on 16 vCPUs (Intel Xeon)."]}}